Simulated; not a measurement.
{"material": "amorphous SiO₂/largely crystalline HfO₂ with an oxide layer of 75% Sn and 25% Nb", "family": "dipole layers between amorphous silica and largely crystalline hafnia", "design": {"dopant": "Sn", "codopant": "Nb", "share": 25}, "added_cations_1e14_per_cm2": {"Nb": 1.81, "Sn": 5.44}, "method": "Learned potentials made this structure. NEP89 quenched the two films, and PET-MAD relaxed them, and then, with every mass set to 25 u, melted the middle of the stack at 5000 K, held it at 3200 K for 4.5 ps, cooled it to 1400 K in 9 ps and then to 100 K, and relaxed it. r²SCAN at 500 eV (PAW, Γ point, dipole correction) then relaxed it for up to 12 steps, towards 0.12 eV/Å. Atoms tagged 0 stayed where the potentials put them, and those tagged 2 moved as one body. The undoped stacks' and crystalline oxides' values were calculated beforehand in the DFT code, with the same PAW files. A threshold shift is the vacuum step of a blank, which is the same stack with a layer of HfO₂, less this stack's.", "check_against_measurements": "This method missed its check: for six elements, differences between mean shifts were 0.32 V off, where 0.25 was allowed and predicting no change gives 0.44. That supports a large change's direction, and not its size. The other quantities are unchecked. No measured shift was compared for Nb. No measured shift was compared for Sn.", "limits": "There is no silicon channel, gate metal or fixed charge, and the layer was put at the interface by hand. The potentials have no explicit long-range electrostatics. PET-MAD's energies favour large dipoles more than r²SCAN's do, so it probably exaggerates differences between layers. The slab's free faces can set its gap. The melt's height is fixed by an assumed volume for each oxide, which the added thickness mostly repeats.", "note": "This is one small glass. Its step scatters from glass to glass by 0.6 to 1.2 V, depending on the layer, so only the mean of many is a prediction. A state's shares are as the DFT code divides it among the atoms, and another division would give other shares.", "zero_of_the_shifts": "The blank only adds HfO₂ to HfO₂, which should shift nothing, yet its vacuum step lies 0.26 ± 0.05 V from that of the stack with no layer, for an unknown cause. So the zero of these shifts is unsure by about that much, and those from the blank were mostly more negative than the measured ones. This layer's mean shift is negative from the blank and positive from the stack with no layer, so the calculation doesn't show which way it moves a threshold.", "threshold_shift_of_all_cells_V": {"mean": -0.129, "standard_error": 0.076, "cells": 112, "mean_from_the_stack_with_no_layer": 0.129}, "r2SCAN": {"vacuum_step_hafnia_less_silica_eV": -0.931, "slab_gap_eV": 2.75, "highest_filled_state_shares": {"O": 0.95, "Si": 0.0, "Hf": 0.04, "Nb": 0.0, "Sn": 0.0}, "lowest_empty_state_shares": {"O": 0.32, "Si": 0.02, "Hf": 0.04, "Nb": 0.6, "Sn": 0.02}, "threshold_shift_V": -0.594, "largest_force_left_eV_per_angstrom": 0.102, "dopants": {"Nb": {"effective_coordination_number": 4.67, "oxygen_bond_angstrom": 1.91, "share_of_its_oxygens_on_Si": 0.33, "share_of_its_oxygens_on_Hf": 0.44}, "Sn": {"effective_coordination_number": 4.94, "oxygen_bond_angstrom": 2.02, "share_of_its_oxygens_on_Si": 0.45, "share_of_its_oxygens_on_Hf": 0.55}}, "Si_O_Si_bridges": 40, "oxygens_on_one_Si": 16, "O_O_bonds": 0}, "structure_from_the_learned_potentials": {"cell_angstrom": [10.5, 10.5, 29.0], "elements": "O Si Si O O O Si O O O O Si O Si Si O Si Si O O O Si Si O O O O O O O O O Si O O O Si Si O O O Si O O O O Si O Si O Si O O O O Si O O Si Si O O Si Si O O Si O Si O O O Hf O O Hf O O Hf O O O Hf Hf Hf O O Hf O O Hf O O Hf O O O Hf O O O O O O Hf Hf O O O O O O O O O O O Hf Hf O O O O O O Hf Hf O O Hf O O Hf Hf Hf O O O O Hf O Hf Hf Hf O O Nb O Sn O Sn O O O O O Sn Nb O O O O Sn O Sn O O O Sn", "tags": "1101111001111010111110111011011110010100000000110000011001111100100100001221221122211221221112221111111221112112122212211121221222112222211112211111111111111111111111111", "positions_angstrom": [[1.765, 2.773, 9.445], [1.837, 8.048, 9.218], [0.545, 3.571, 8.651], [0.585, 2.66, 11.739], [10.381, 4.359, 9.938], [0.264, 5.112, 12.645], [5.487, 6.262, 13.207], [4.433, 6.752, 5.064], [5.133, 9.379, 5.56], [8.756, 9.17, 10.211], [4.869, 5.553, 9.302], [10.105, 4.142, 11.535], [10.07, 0.171, 12.6], [8.955, 9.348, 6.701], [3.788, 4.915, 15.692], [5.259, 4.156, 5.12], [9.449, 7.738, 10.479], [9.088, 0.557, 13.865], [5.987, 7.933, 12.786], [4.419, 0.714, 9.988], [8.556, 4.012, 11.789], [8.358, 6.497, 7.955], [3.318, 0.574, 11.188], [6.319, 5.362, 12.16], [4.399, 5.194, 14.117], [4.256, 7.725, 7.502], [8.825, 6.617, 9.479], [2.512, 4.578, 11.403], [6.817, 6.023, 7.878], [6.47, 6.498, 14.571], [1.671, 0.372, 10.966], [6.965, 3.101, 15.697], [5.706, 10.486, 9.294], [9.848, 2.943, 7.677], [9.446, 10.3, 7.915], [3.903, 10.068, 12.302], [4.066, 5.213, 5.498], [2.169, 3.089, 10.998], [5.896, 3.523, 7.531], [5.955, 1.586, 5.605], [10.474, 4.151, 5.388], [6.244, 3.152, 5.985], [1.408, 8.662, 7.738], [2.59, 8.597, 5.497], [10.284, 9.016, 5.776], [8.441, 7.936, 7.275], [6.951, 4.027, 11.51], [9.727, 1.12, 10.142], [6.064, 0.06, 6.219], [7.864, 3.404, 5.798], [1.165, 8.214, 6.205], [2.559, 4.74, 5.051], [1.379, 4.453, 7.554], [7.23, 0.616, 9.443], [3.239, 2.134, 11.688], [1.242, 4.994, 6.002], [0.971, 6.608, 6.034], [2.442, 6.547, 8.99], [0.239, 0.97, 11.382], [8.75, 0.048, 9.383], [5.789, 8.985, 9.928], [6.831, 4.045, 9.886], [9.262, 3.897, 6.463], [3.867, 6.323, 8.291], [3.0, 8.782, 10.068], [5.434, 0.229, 7.719], [4.122, 8.143, 5.904], [0.524, 7.901, 10.141], [6.134, 4.733, 8.592], [9.126, 5.378, 7.104], [7.634, 10.082, 6.062], [3.843, 5.244, 7.098], [0.338, 2.426, 18.491], [5.542, 7.735, 22.132], [5.541, 10.458, 21.939], [7.22, 7.288, 18.447], [9.042, 7.734, 22.131], [7.294, 5.248, 23.894], [8.893, 9.693, 16.625], [8.829, 3.177, 18.464], [9.044, 10.458, 21.94], [0.291, 2.808, 23.944], [9.042, 3.955, 23.521], [8.933, 4.746, 19.911], [3.704, 2.54, 18.412], [3.791, 5.249, 23.894], [9.04, 2.484, 22.131], [10.082, 6.937, 13.728], [3.791, 8.057, 23.946], [7.291, 2.807, 23.949], [9.393, 10.343, 19.878], [5.7, 5.92, 18.289], [6.274, 2.762, 12.252], [9.043, 9.204, 23.522], [0.292, 8.056, 23.945], [0.292, 10.499, 23.896], [0.607, 9.165, 19.474], [1.504, 9.956, 17.609], [4.797, 0.722, 17.673], [4.051, 3.591, 16.536], [7.3, 6.377, 20.295], [9.987, 0.485, 17.936], [0.091, 1.318, 20.306], [0.291, 5.249, 23.894], [2.042, 3.954, 23.52], [7.29, 2.411, 17.468], [3.751, 3.905, 19.964], [8.624, 8.742, 18.768], [7.292, 10.497, 23.896], [2.001, 3.735, 18.208], [0.113, 8.544, 16.906], [9.043, 5.208, 21.936], [5.744, 3.024, 18.574], [2.042, 10.457, 21.939], [5.542, 5.209, 21.938], [5.542, 2.484, 22.133], [8.932, 6.091, 18.273], [5.542, 3.955, 23.521], [7.291, 6.62, 22.42], [4.039, 6.708, 12.304], [5.596, 8.566, 18.979], [0.254, 6.387, 20.315], [2.042, 2.483, 22.131], [7.377, 0.667, 20.048], [3.792, 2.808, 23.947], [3.791, 1.368, 22.422], [5.674, 4.65, 19.929], [7.292, 8.056, 23.948], [2.041, 5.208, 21.938], [2.042, 9.204, 23.522], [1.309, 6.094, 17.957], [3.525, 6.487, 20.028], [0.291, 6.619, 22.42], [5.543, 9.205, 23.522], [0.29, 1.368, 22.421], [2.041, 7.735, 22.129], [3.792, 10.498, 23.897], [0.268, 3.872, 20.005], [8.784, 8.339, 14.524], [1.952, 5.034, 19.801], [3.034, 8.815, 17.932], [7.291, 1.369, 22.422], [3.791, 6.62, 22.42], [5.546, 0.021, 19.646], [7.324, 8.214, 16.551], [5.212, 9.089, 15.323], [4.356, 0.142, 15.889], [9.848, 0.189, 15.218], [0.722, 4.845, 16.416], [8.712, 2.105, 13.677], [2.406, 5.647, 13.065], [2.22, 4.796, 15.016], [7.315, 3.779, 20.469], [0.1, 3.042, 16.564], [4.952, 1.352, 14.646], [9.966, 5.849, 15.344], [4.542, 8.45, 11.367], [6.889, 8.331, 14.61], [7.44, 0.504, 17.075], [9.192, 7.256, 11.969], [2.059, 1.251, 18.259], [2.546, 10.494, 15.843], [6.74, 2.06, 14.04], [3.789, 6.322, 16.485], [4.081, 7.227, 18.254], [4.091, 1.22, 20.158], [1.484, 7.306, 13.561], [7.485, 10.446, 13.977], [10.445, 7.459, 18.633]]}, "structure_after_r2SCAN": {"cell_angstrom": [10.5, 10.5, 29.0], "elements": "O Si Si O O O Si O O O O Si O Si Si O Si Si O O O Si Si O O O O O O O O O Si O O O Si Si O O O Si O O O O Si O Si O Si O O O O Si O O Si Si O O Si Si O O Si O Si O O O Hf O O Hf O O Hf O O O Hf Hf Hf O O Hf O O Hf O O Hf O O O Hf O O O O O O Hf Hf O O O O O O O O O O O Hf Hf O O O O O O Hf Hf O O Hf O O Hf Hf Hf O O O O Hf O Hf Hf Hf O O Nb O Sn O Sn O O O O O Sn Nb O O O O Sn O Sn O O O Sn", "tags": "1101111001111010111110111011011110010100000000110000011001111100100100001221221122211221221112221111111221112112122212211121221222112222211112211111111111111111111111111", "positions_angstrom": [[1.788, 2.788, 9.418], [1.843, 8.054, 9.206], [0.545, 3.571, 8.651], [0.647, 2.716, 11.706], [10.404, 4.387, 9.915], [0.37, 5.193, 12.575], [5.59, 6.332, 13.037], [4.433, 6.752, 5.064], [5.133, 9.379, 5.56], [8.782, 9.223, 10.223], [4.868, 5.538, 9.3], [10.169, 4.204, 11.517], [10.186, 0.167, 12.468], [8.955, 9.348, 6.701], [3.933, 5.01, 15.483], [5.259, 4.156, 5.12], [9.458, 7.774, 10.465], [9.208, 0.611, 13.705], [6.062, 8.005, 12.607], [4.498, 0.809, 9.991], [8.622, 4.117, 11.78], [8.358, 6.497, 7.955], [3.396, 0.688, 11.185], [6.384, 5.449, 11.956], [4.538, 5.255, 13.927], [4.256, 7.725, 7.502], [8.845, 6.649, 9.468], [2.567, 4.649, 11.288], [6.817, 6.023, 7.878], [6.61, 6.568, 14.365], [1.772, 0.469, 10.882], [7.098, 3.238, 15.492], [5.757, 10.553, 9.281], [9.848, 2.943, 7.677], [9.446, 10.3, 7.915], [3.94, 10.134, 12.268], [4.066, 5.213, 5.498], [2.22, 3.148, 10.953], [5.896, 3.523, 7.531], [5.955, 1.586, 5.605], [10.474, 4.151, 5.388], [6.244, 3.152, 5.985], [1.408, 8.662, 7.738], [2.59, 8.597, 5.497], [10.284, 9.016, 5.776], [8.441, 7.936, 7.275], [7.042, 4.088, 11.422], [9.792, 1.176, 10.075], [6.064, 0.06, 6.219], [7.864, 3.404, 5.798], [1.165, 8.214, 6.205], [2.559, 4.74, 5.051], [1.379, 4.453, 7.554], [7.275, 0.682, 9.423], [3.297, 2.235, 11.694], [1.242, 4.994, 6.002], [0.971, 6.608, 6.034], [2.439, 6.549, 8.985], [0.33, 1.034, 11.292], [8.783, 0.089, 9.377], [5.83, 9.052, 9.887], [6.941, 4.051, 9.807], [9.262, 3.897, 6.463], [3.867, 6.323, 8.291], [3.023, 8.798, 10.012], [5.434, 0.229, 7.719], [4.122, 8.143, 5.904], [0.54, 7.935, 10.146], [6.134, 4.733, 8.592], [9.126, 5.378, 7.104], [7.634, 10.082, 6.062], [3.843, 5.244, 7.098], [0.436, 2.529, 18.233], [5.658, 7.899, 21.848], [5.657, 10.622, 21.655], [7.328, 7.387, 18.198], [9.158, 7.899, 21.847], [7.41, 5.413, 23.61], [8.959, 9.77, 16.388], [8.946, 3.301, 18.212], [9.16, 10.622, 21.655], [0.407, 2.972, 23.66], [9.158, 4.12, 23.236], [9.053, 4.866, 19.652], [3.81, 2.652, 18.154], [3.907, 5.413, 23.61], [9.156, 2.648, 21.847], [10.2, 7.061, 13.661], [3.907, 8.221, 23.662], [7.408, 2.971, 23.665], [9.519, 10.451, 19.612], [5.805, 6.036, 18.038], [6.352, 2.827, 12.144], [9.159, 9.369, 23.238], [0.409, 8.221, 23.661], [0.409, 10.664, 23.612], [0.724, 9.28, 19.184], [1.601, 10.085, 17.302], [4.887, 0.825, 17.423], [4.199, 3.69, 16.319], [7.418, 6.5, 20.029], [10.069, 0.603, 17.682], [0.2, 1.44, 20.029], [0.407, 5.414, 23.61], [2.159, 4.119, 23.236], [7.409, 2.508, 17.251], [3.849, 4.042, 19.682], [8.725, 8.863, 18.493], [7.408, 10.662, 23.612], [2.1, 3.865, 17.909], [0.223, 8.645, 16.625], [9.16, 5.373, 21.652], [5.86, 3.123, 18.335], [2.159, 10.622, 21.655], [5.659, 5.373, 21.654], [5.659, 2.648, 21.849], [9.048, 6.209, 18.016], [5.659, 4.12, 23.237], [7.408, 6.784, 22.136], [4.104, 6.776, 12.169], [5.704, 8.69, 18.724], [0.375, 6.528, 20.035], [2.159, 2.648, 21.847], [7.483, 0.785, 19.718], [3.908, 2.972, 23.662], [3.908, 1.533, 22.138], [5.786, 4.761, 19.671], [7.409, 8.221, 23.664], [2.157, 5.373, 21.653], [2.158, 9.369, 23.237], [1.452, 6.225, 17.691], [3.625, 6.644, 19.747], [0.407, 6.783, 22.135], [5.659, 9.37, 23.238], [0.407, 1.533, 22.137], [2.158, 7.9, 21.845], [3.908, 10.663, 23.613], [0.395, 4.003, 19.726], [8.906, 8.474, 14.416], [2.069, 5.172, 19.531], [3.174, 8.968, 17.594], [7.407, 1.534, 22.138], [3.908, 6.784, 22.136], [5.64, 0.142, 19.407], [7.382, 8.288, 16.327], [5.312, 9.148, 15.086], [4.444, 0.196, 15.666], [9.988, 0.301, 15.052], [0.867, 4.884, 16.225], [8.834, 2.151, 13.477], [2.486, 5.741, 12.923], [2.356, 4.87, 14.826], [7.434, 3.909, 20.209], [0.208, 3.089, 16.285], [5.08, 1.429, 14.471], [10.083, 5.931, 15.222], [4.552, 8.533, 11.286], [6.982, 8.42, 14.39], [7.518, 0.618, 16.752], [9.194, 7.28, 11.95], [2.164, 1.362, 17.991], [2.634, 10.619, 15.544], [6.873, 2.119, 13.9], [3.925, 6.438, 16.233], [4.196, 7.37, 17.982], [4.201, 1.369, 19.894], [1.6, 7.414, 13.415], [7.603, 10.509, 13.803], [10.569, 7.57, 18.345]]}, "run_times": ["melt and quench of 2 cells with the learned potential PET-MAD, 64 runs (169 atoms): 3,264 to 5,570 s each on 4 vCPUs (AMD EPYC, Intel Xeon).", "r²SCAN relaxation, 126 runs (169 atoms): 157 to 1,310 s each on 16 vCPUs (AMD EPYC, Intel Xeon).", "HSE06 single point, 3 runs (169 atoms): 434 to 859 s each on 16 vCPUs (AMD EPYC, Intel Xeon)."]}